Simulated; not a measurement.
{"series": "The Σ25 (710)[001] symmetric tilt boundary in bcc crystals", "what_changes": "the crystal", "about": "These values are gathered from the members' own records, and the series may have further members that aren't given here. A pair of members is compared in the methods that have both. The methods disagree on it if two put it in opposite orders, each by more than any stated margin, and it's otherwise too close to tell if one is within that margin. Signs are counted likewise. A percentage is null where the mean size is within the margin. Agreement between methods doesn't show that they're right.", "quantities": [{"quantity": "the boundary's energy, in J/m²", "methods_and_checks": [{"for": ["Fe"], "about": "DFT at 0 K in the DFT code, on the lowest form that a search with potentials found, but for any that was set aside. The parted faces keep the boundary's repeat, with no larger reconstruction, and may keep part of the boundary. This sort missed its lab check, of clean boundaries in metals. The median of three of our higher-energy boundaries stood for a polycrystal. The energies were measured hot, and ours are at 0 K. Works of separation are unchecked."}, {"for": ["Mo", "Ta", "W"], "about": "DFT at 0 K in the DFT code, on the lowest form that a search with potentials found, but for any that was set aside. r²SCAN relaxed it, and PBEsol and RPBE are single points, scaled to their own bulk volumes. The parted faces keep the boundary's repeat, with no larger reconstruction, and may keep part of the boundary. This sort missed its lab check, of clean boundaries in metals. The median of three of our higher-energy boundaries stood for a polycrystal. The energies were measured hot, and ours are at 0 K. Works of separation are unchecked."}, {"for": ["V"], "about": "DFT at 0 K in the DFT code, on the lowest form that a search with potentials found, but for any that was set aside. The parted faces keep the boundary's repeat, with no larger reconstruction, and may keep part of the boundary. This sort missed its lab check, of clean boundaries in metals. The median of three of our higher-energy boundaries stood for a polycrystal. The energies were measured hot, and ours are at 0 K. Works of separation are unchecked."}], "members": [{"member": "Fe", "note": "r²SCAN gives bulk iron a moment of 2.65 μB, where our other three methods give 2.0 to 2.2, so it's the outlier in magnetism, though it's the main method here.", "r²SCAN": 1.051, "PBEsol": 1.414, "RPBE": 1.146}, {"member": "Mo", "r²SCAN": 1.77, "PBEsol": 1.738, "RPBE": 1.595}, {"member": "Ta", "r²SCAN": 1.182, "PBEsol": 1.19, "RPBE": 1.09}, {"member": "V"}, {"member": "W", "r²SCAN": 2.242, "PBEsol": 2.144, "RPBE": 2.004}]}, {"quantity": "the work of separation, in J/m²", "methods_and_checks": [{"for": ["Fe"], "about": "DFT at 0 K in the DFT code, on the lowest form that a search with potentials found, but for any that was set aside. The parted faces keep the boundary's repeat, with no larger reconstruction, and may keep part of the boundary. This sort missed its lab check, of clean boundaries in metals. The median of three of our higher-energy boundaries stood for a polycrystal. The energies were measured hot, and ours are at 0 K. Works of separation are unchecked."}, {"for": ["Mo", "Ta", "W"], "about": "DFT at 0 K in the DFT code, on the lowest form that a search with potentials found, but for any that was set aside. r²SCAN relaxed it, and PBEsol and RPBE are single points, scaled to their own bulk volumes. The parted faces keep the boundary's repeat, with no larger reconstruction, and may keep part of the boundary. This sort missed its lab check, of clean boundaries in metals. The median of three of our higher-energy boundaries stood for a polycrystal. The energies were measured hot, and ours are at 0 K. Works of separation are unchecked."}, {"for": ["V"], "about": "DFT at 0 K in the DFT code, on the lowest form that a search with potentials found, but for any that was set aside. The parted faces keep the boundary's repeat, with no larger reconstruction, and may keep part of the boundary. This sort missed its lab check, of clean boundaries in metals. The median of three of our higher-energy boundaries stood for a polycrystal. The energies were measured hot, and ours are at 0 K. Works of separation are unchecked."}], "members": [{"member": "Fe", "note": "r²SCAN gives bulk iron a moment of 2.65 μB, where our other three methods give 2.0 to 2.2, so it's the outlier in magnetism, though it's the main method here.", "r²SCAN": 3.8, "PBEsol": 4.91, "RPBE": 3.36}, {"member": "Mo", "r²SCAN": 5.18, "PBEsol": 5.41, "RPBE": 4.44}, {"member": "Ta", "r²SCAN": 4.37, "PBEsol": 4.54, "RPBE": 3.75}, {"member": "V"}, {"member": "W", "r²SCAN": 6.31, "PBEsol": 6.43, "RPBE": 5.47}]}, {"quantity": "the excess volume, in Å³/Å²", "methods_and_checks": [{"for": ["Fe"], "about": "DFT at 0 K in the DFT code, on the lowest form that a search with potentials found, but for any that was set aside. The parted faces keep the boundary's repeat, with no larger reconstruction, and may keep part of the boundary. This sort missed its lab check, of clean boundaries in metals. The median of three of our higher-energy boundaries stood for a polycrystal. The energies were measured hot, and ours are at 0 K. Works of separation are unchecked."}, {"for": ["Mo", "Ta", "W"], "about": "DFT at 0 K in the DFT code, on the lowest form that a search with potentials found, but for any that was set aside. r²SCAN relaxed it, and PBEsol and RPBE are single points, scaled to their own bulk volumes. The parted faces keep the boundary's repeat, with no larger reconstruction, and may keep part of the boundary. This sort missed its lab check, of clean boundaries in metals. The median of three of our higher-energy boundaries stood for a polycrystal. The energies were measured hot, and ours are at 0 K. Works of separation are unchecked."}, {"for": ["V"], "about": "DFT at 0 K in the DFT code, on the lowest form that a search with potentials found, but for any that was set aside. The parted faces keep the boundary's repeat, with no larger reconstruction, and may keep part of the boundary. This sort missed its lab check, of clean boundaries in metals. The median of three of our higher-energy boundaries stood for a polycrystal. The energies were measured hot, and ours are at 0 K. Works of separation are unchecked."}], "members": [{"member": "Fe", "note": "r²SCAN gives bulk iron a moment of 2.65 μB, where our other three methods give 2.0 to 2.2, so it's the outlier in magnetism, though it's the main method here.", "r²SCAN": 0.23}, {"member": "Mo", "r²SCAN": 0.18}, {"member": "Ta", "r²SCAN": 0.15}, {"member": "V"}, {"member": "W", "r²SCAN": 0.22}]}]}